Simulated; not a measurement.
{"formula": "NaNi(SO4)2", "space_group": "C2/m", "property": "magnetic ground state among collinear orders", "method": {"name": "r²SCAN+U (U = 2.4 eV on Ni)", "program": "dft", "known_error": "On oxides and halides with a U in our tests, it told rightly whether a magnet has a net moment or is an antiferromagnet in 158 of 184, missed measured ordered moments by 0.3 μB on average, and gave an order to 10 of 11 that really have none. Its competing phases and elements may have used any of our builds. Put on one zero, their energies agreed within 0.13 meV per atom in nine of ten, but about one magnetic run in fifty ended in another state."}, "notes": ["The moments are spins alone, and a site's is that within a sphere whose radius is about 0.4 of its atom's shortest bond.", "A label such as O1 counts that element's sites, in the structure's order.", "The polarisation is averaged over about 0.1 eV."], "caution": "Some of these results are doubtful; see the notes after them.", "values": {"magnetic_order": "ferromagnetic", "kind_of_order_is_decided_in_this_method": false, "net_moment_μB_per_formula_unit": 1.0, "magnetisation_T": 0.081, "site_moments_μB": {"Ni": 1.52, "O1": -0.07, "O2": -0.08, "O3": -0.04}, "spin_polarisation_at_fermi_level_percent": 97, "whole_band_gap_of_the_insulating_spin_eV": 3.67, "list_of_orders": [{"order": "parallel spins", "energy_meV_per_magnetic_atom": 0}, {"order": "spins opposed in none of the Ni–Ni pairs at 4.73 Å, none at 5.18 Å and all at 7.01 Å", "energy_meV_per_magnetic_atom": 3.9}, {"order": "spins opposed in half of the Ni–Ni pairs at 4.73 Å, none at 5.18 Å and none at 7.01 Å", "energy_meV_per_magnetic_atom": 35}, {"order": "spins opposed in all of the Ni–Ni pairs at 4.73 Å, none at 5.18 Å and all at 7.01 Å", "energy_meV_per_magnetic_atom": 69}]}, "structure": {"cell": {"a": 7.909, "b": 5.184, "c": 7.007, "beta": 92.4}, "sites": [["Na", "2a", 0, 0, 0], ["Ni", "2c", 0, 0, 0.5], ["S", "4i", 0.3655, 0, 0.7183], ["O", "4i", 0.2475, 0, 0.5498], ["O", "4i", 0.2842, 0, 0.9001], ["O", "8j", 0.0254, 0.2655, 0.2914]], "relaxed_in": "r²SCAN+U (U = 2.4 eV on Ni)", "starting_structure": "a calculated one, made by putting other elements into a structure from the Materials Project or the Crystallography Open Database and relaxing it with the learned potential PET-OMat"}, "ground_state": {"method": "r²SCAN+U", "program": "dft", "energy_above_hull_meV_per_atom": 57}, "notes_on_the_results": {"notes": ["By their coarse meshes of k-points, the list's energies can be several meV off.", "The magnetic order is undecided, since the lowest states are too close to rank with confidence. One of them has opposed spins and no net moment, and the values are for another.", "This is the lowest state found from eight collinear starts. The list's distances and energies, per Ni, are from rougher runs with fewer k-points, on the structure relaxed from parallel spins. With the two compared states relaxed and with the full k-points, the best other state lies 3.4 meV per Ni higher. The list leaves out further states, from +72 up.", "The electrons with a U may settle in several states, and this is the lowest that a search found in this cell. A run that starts from free atoms' orbitals, with high parallel spins, ends instead in another metallic state. That lies 6 meV per atom above the lowest state that a search of the orbitals finds, with both on a starting guess that a learned potential had relaxed and DFT hadn't.", "The ground state's Fermi level lies about 0.4 eV below a gap of about 3.1 eV, with 1 hole between them for every 12 atoms. It is a half-metal, with its gap in the minority spin.", "The crystal comes out as a metal with its U, which suits insulators: a U favours moments, and an order of charges or orbitals that would open a gap can be missed."]}}